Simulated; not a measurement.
{"formula": "BaV2O5", "space_group": "Pmmn", "property": "dielectric response", "method": {"name": "r²SCAN+U (U = 1 eV on V) finite displacements for the vibrations and the Born charges, by forces and Berry phases, and HSE06 perturbation theory for the electronic permittivity, at 0 K, in its magnetic order", "program": "dft", "known_error": "In our tests of this method on magnetic insulators in which HSE06 gave a value, most of them with a U, the electronic permittivity was typically 5% from the measured one (12 crystals, whose mean errors reached 10%), and the static one typically 7% (15, many measured at room temperature, whose mean errors reached 21%)."}, "notes": ["Perturbation theory here doesn't take r²SCAN with spin, so the electronic permittivity is HSE06's, on the same structure.", "The indices and the reflectance, at normal incidence, hold well below the gap and above the vibrations, and the polarisability is by Clausius and Mossotti's relation. A single permittivity is a mean over directions, and the single index and the reflectance follow from the mean electronic permittivity. The principal indices are listed lowest first, and the birefringence is their spread.", "Tensors have x along a and y in the plane of a and b, and a Born tensor is that of the atom at its site's listed position, with a row for each direction of the field. An element's sites are numbered in the structure's order.", "The listed frequencies are harmonic, at Γ and transverse, with each degenerate set given once. Stability away from Γ wasn't calculated.", "The remaining notes are on the crystal's structure and ground state.", "r²SCAN+U can choose the wrong magnetic order, or give one to a crystal that really has none.", "A U can give moments to a compound with one d electron that really has none, as it does the metal SrVO₃, and VO₂, whose ions really pair."], "structure": {"origin_choice": 2, "cell": {"a": 3.852, "b": 10.876, "c": 5.546}, "sites": [["Ba", "2a", 0.25, 0.25, 0.112], ["V", "4e", 0.25, 0.5947, 0.4026], ["O", "2b", 0.25, 0.75, 0.5597], ["O", "4e", 0.25, 0.0739, 0.506], ["O", "4e", 0.25, 0.6086, 0.1066]], "relaxed_in": "r²SCAN+U (U = 1 eV on V)", "starting_structure": "a guess, made by putting other elements into another crystal's structure, and relaxing or resizing it with learned potentials"}, "values": {"static_permittivity": 9.53, "electronic_permittivity": 3.77, "ionic_permittivity": 5.76, "refractive_index": 1.94, "principal_refractive_indices": [1.912, 1.949, 1.964], "birefringence": 0.051, "reflectance_below_the_gap": 0.102, "electronic_polarisability_Å3_per_formula_unit": 13.3, "static_permittivity_tensor": [[10.3, 0, 0], [0, 9.6, 0], [0, 0, 8.69]], "electronic_permittivity_tensor": [[3.8, 0, 0], [0, 3.86, 0], [0, 0, 3.66]], "born_charges_e": [{"site": "Ba", "mean": 2.88, "tensor": [[2.81, 0, 0], [0, 2.45, 0], [0, 0, 3.4]]}, {"site": "V", "mean": 3.64, "tensor": [[3.77, 0, 0], [0, 3.99, -0.19], [0, 0.23, 3.15]]}, {"site": "O1", "mean": -2.46, "tensor": [[-1.44, 0, 0], [0, -3.99, 0], [0, 0, -1.96]]}, {"site": "O2", "mean": -2.11, "tensor": [[-3.32, 0, 0], [0, -2.08, -0.27], [0, -0.13, -0.92]]}, {"site": "O3", "mean": -1.74, "tensor": [[-1.13, 0, 0], [0, -1.14, 0.73], [0, 0.34, -2.95]]}], "infrared_active_frequencies_cm-1": [104, 113, 134, 138, 191, 208, 260, 270, 346, 353, 397, 449, 513, 556, 642, 679, 879, 912], "permittivity_that_each_adds": [0.0, 0.7, 1.18, 0.35, 0.07, 0.17, 0.0, 0.04, 0.03, 0.6, 0.04, 1.18, 0.15, 0.96, 0.01, 0.0, 0.03, 0.25], "other_optical_frequencies_cm-1": [65, 73, 88, 128, 168, 170, 212, 213, 243, 276, 280, 288, 301, 305, 319, 346, 354, 401, 442, 492, 559, 562, 564, 566, 697, 923, 947], "highest_polar_longitudinal_frequency_cm-1": 1006}, "ground_state": {"method": "r²SCAN+U", "program": "dft", "energy_above_hull_meV_per_atom": 37, "magnetic_order": "antiferromagnetic"}, "notes_on_the_results": {"notes": ["Of the 5.76 that the ions add to the mean permittivity, 1.18 comes from the vibration at 449 cm⁻¹ (kinetic energy 81% O and 19% V), 1.18 from that at 134 cm⁻¹ (52% Ba, 25% V and 23% O) and 0.96 from that at 556 cm⁻¹ (68% O and 32% V). The lowest vibration that adds 0.1 or more is at 113 cm⁻¹ (56% Ba, 27% V and 18% O), and adds 0.70. The polar vibrations' mean frequency, weighted by what each adds and taken over inverse squares, is 190 cm⁻¹.", "The lowest optical vibration's kinetic energy is 84% Ba and 14% O, and the highest one's 74% O and 26% V.", "The structure's symmetry forbids piezoelectricity.", "For comparison, the crystal was relaxed again and calculated wholly in PBEsol, with a U of 2.4 eV on V. Its volume there is 1.4% smaller. That gives a mean electronic permittivity of 4.52 and a static one of 10.3, with the lowest vibration at 67 cm⁻¹. That relaxation, and any run in PBEsol with phonons or Berry phases, count in this record's times, but not in its values."]}, "run_times": {"this_property": ["r²SCAN+U finite-difference Γ-point phonons with their ground state (16 atoms, 64 k-points, spin-polarised): 15 min on 16 vCPUs (AMD EPYC).", "r²SCAN+U single point with Berry-phase polarisation, 19 runs (16 atoms, 144 k-points, spin-polarised): 56 s to 2.1 min each on 16 vCPUs (AMD EPYC), summing to 31 min.", "HSE06 single point (16 atoms, 24 k-points, spin-polarised): 2.2 min on 16 vCPUs (AMD EPYC).", "HSE06 DFPT permittivity and Born charges with their ground state (16 atoms, 24 k-points, spin-polarised): 11 min on 32 vCPUs (AMD EPYC).", "PBEsol+U single point, 4 runs (16 atoms, spin-polarised): from 8 s (24 k-points, light settings) to 14 s (40 k-points) on 4 vCPUs (AMD EPYC), summing to 44 s.", "PBEsol+U single point (16 atoms, 180 k-points, spin-polarised): 13 s on 16 vCPUs (AMD EPYC).", "PBEsol+U search for the lowest filling of the orbitals, 2 runs (16 atoms, 18 k-points, spin-polarised, light settings): 8 to 9 s each on 4 vCPUs (AMD EPYC).", "PBEsol+U relaxation (16 atoms, 40 k-points, spin-polarised, 6 steps): 9 s on 16 vCPUs (AMD EPYC).", "PBEsol+U single point with band energies, 4 runs (16 atoms, 180 k-points, spin-polarised): from 13 s (bands at 15 k-points) to 18 s (bands at 112 k-points) on 16 vCPUs (AMD EPYC), summing to 64 s.", "PBEsol+U DFPT Γ-point phonons, permittivity and Born charges with their ground state (16 atoms, 64 k-points, 64-point k-mesh for the field's response in a reduced basis, spin-polarised): 10 min on 16 vCPUs (AMD EPYC).", "Together these used 22 vCPU-hours."]}}